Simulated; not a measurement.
{"formula": "Ba2PtZrO6", "space_group": "Fm-3m", "property": "point defect", "of": {"defect": "Tb on Pt's site"}, "method": {"name": "HSE06 supercell at one k-point, with the atoms held where r²SCAN left them after a search in PBEsol, and corrected for its size, with the 4f electrons of Tb held in the core, as many as Tb³⁺ has", "program": "VASP 6.6.1, with our DFT code for the band gap and the permittivities, and pydefect 0.10.1 for the correction", "known_error": "This sort of defect wasn't checked systematically, but donors' levels deeper than 0.1 eV were 0.3 eV from measured ones on average, and anion vacancies' 0.5 eV; any level at which the 4f shell of Tb gains or loses an electron is missing, and so is any charge that needs one."}, "notes": ["Charges from +1 to −1 were calculated, in a supercell of 60 atoms whose images lie 10.1 Å apart. There, at one mean-value k-point, away from Γ, VASP relaxed nine defect structures with PBEsol, and then, with r²SCAN, the best at each charge that the defect held. A relaxation stops, often at its first step in the second functional, once it is predicted to gain under 4 meV more in the first or 8 meV in the second, and that gain is counted. One that runs out of steps may have up to 50 meV left. The size correction (after Kumagai and Oba) uses a static permittivity of 19.7.", "The 4f electrons of Tb are held in the core, so any band edge, level or trapping that they would bring is left out.", "Only the nearest neighbours are listed, so longer bonds may be left out.", "In such a compound of Pt, HSE06's gap may be too wide as well as too narrow, and the levels' depths err with it.", "The remaining notes are on the crystal's structure and ground state.", "In our tests on compounds of Rh, Ir, Pd, Pt or Au with oxygen or a halogen, the gap in r²SCAN was typically 30 to 50% narrower than HSE06's, which may itself be too wide.", "With spin–orbit coupling a gap in r²SCAN is usually too narrow, so it needn't be nearer the real one than the gap without."], "caution": "Some of these results are doubtful; see the notes after them.", "values": {"host_band_gap_eV": 3.31, "stable_charges": null, "transition_levels": [{"charges": "0/-1", "above_valence_band_eV": null, "below_conduction_band_eV": null}]}, "structure": {"cell": {"a": 8.211}, "sites": [["Ba", "8c", 0.25, 0.25, 0.25], ["Pt", "4a", 0, 0, 0], ["Zr", "4b", 0.5, 0.5, 0.5], ["O", "24e", 0.2464, 0, 0]], "relaxed_in": "r²SCAN", "starting_structure": "a calculated one from the Alexandria database"}, "ground_state": {"method": "r²SCAN", "program": "our DFT code", "energy_above_hull_meV_per_atom": 0, "magnetic_order": "none"}, "notes_on_the_results": {"notes": ["VASP then ran HSE06 on two of the defect's structures and on the perfect cell, with the atoms held. Those are the states that were stable in r²SCAN or might become so, and the hybrid hasn't tested any other charge. The valence-band top is the perfect cell's highest level, moved by r²SCAN's step from its k-point to the true top, and the gap of 3.3 eV is HSE06's by our DFT code. These values leave out spin–orbit coupling, which narrows the ground state's gap by 0.12 eV.", "The study in r²SCAN has these doubts. A hole traps itself beside it by 0.38 eV, and in the perfect crystal by perhaps 0.27 eV, so the defect hardly binds it, and the energy and levels at a charge of 0 aren't counted. The hybrid ran only on its structures, so a level beside a charge of 0 isn't settled here either.", "As the Fermi level rises through the gap, the defect's charge seems to go from 0 to −1. (0/−1) isn't settled: at a charge of 0, the study in r²SCAN, with self-interaction taken out, traps its hole, and the hybrid binds it less than that study does, and by under 0.6 eV if at all, on a structure from that study. It isn't known whether the defect can turn positive.", "Counting from the valence-band top, the study from r²SCAN's energies, in the same gap, has (0/−1) at 0.38 eV. That study's energy at a charge of 0 isn't plain r²SCAN's, whose self-interaction tends to spread a carrier. The trapped hole's energy is taken from its orbital, as calculated in the same structure without that carrier. Not all of that study's levels are settled.", "At a charge of −1, it has 6 O at 2.18 Å, where Pt had 6 O at 2.02 Å.", "With self-interaction taken out, the study in r²SCAN traps a hole 0.38 eV from the valence-band top, at a charge of 0. Methods can differ by half an eV or more on such a carrier, even on one structure.", "These further numbers aren't settled. A state at a charge of 0 isn't counted, since a carrier is bound less than in r²SCAN with its self-interaction taken out. If it is counted, then by HSE06's own states, at 0 and −1, (0/−1) lies 0.28 eV above the valence-band top. The energy of so spread a hole depends on the cell. At its one k-point, the perfect crystal's highest filled level lies 0.04 eV below the valence-band top, and the hole gains up to 0.16 eV by exchange with itself.", "No starting structure put a second hole into the first one's distortion, so a state with two may lie lower than any here, which would deepen its level or add one."]}, "run_times": {"this_property": ["Our DFT code, HSE06 single point (10 atoms, 4×4×4 k-mesh): 10 s on 16 vCPUs (AMD EPYC).", "Our DFT code, r²SCAN single point with band energies (10 atoms, 5×5×5 k-mesh, bands at 4 k-points): 10 s on 4 vCPUs (Intel Xeon).", "Our DFT code, r²SCAN DFPT Γ-point phonons, permittivity and Born charges with their ground state (10 atoms, 5×5×5 k-mesh, further k-points of its own for the field's response): 25 s on 16 vCPUs (AMD EPYC).", "pydefect, finite-size charge corrections, 13 runs: 1 to 3 s each on 4 vCPUs (AMD EPYC), summing to 31 s.", "Its runs, timed or not, include those on the perfect crystal, and the semilocal search for the defect's structures."]}}